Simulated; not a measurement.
{"formula": "PdAu3Zn2", "space_group": "C2/m", "property": "orbital make-up of the electronic states", "method": {"name": "r²SCAN, with Löwdin's projections of the states", "program": "our DFT code", "known_error": "In our tests on 61 crystals, our DFT code and VASP agreed within 0.05 eV on a centre and 1 point on a share nine times in ten, but another choice of orbitals often changes a share by 10 to 60% of itself, and typically moves a centre by 0.1 eV, or by 0.3 for an early metal's d and 0.7 for a metal's p."}, "notes": ["Our DFT code projects the states on free atoms' orbitals, made orthogonal by Löwdin's method, and our own script averages over energy, so counts and shares are approximate.", "A shell's centre is the mean energy of the middle 80% of its filled states, over all its element's atoms, and its marks are the means around their 10% and 90% points. Its count includes its share of the bonds, so a formally empty shell has one too.", "In our tests against measurement (in arXiv:1505.05245 and arXiv:2007.11150), r²SCAN put the d states of Zn and Cd 1.6 to 3.2 eV too high.", "Energies are from the Fermi level, and states are counted down to −12 eV, or −17 for Zn 3d. A shell may have gaps between its marks, so its centre is a mean and needn't be a level. Weight in a distant band can pull a mark far out, and the centre too.", "Densities of states are of both spins, and are converged to about 5%, except beside narrow peaks and in dips. Those at the Fermi level are averaged over about 0.1 eV, so beside a steep edge they take in its tail.", "These states are calculated without spin–orbit coupling, which would split Au 5d."], "caution": "Some of these results are doubtful; see the notes after them.", "values": {"filled_shells": {"Pd 4d": {"electrons_per_atom": 9.6, "centre_eV": -2.62, "lower_mark_eV": -5.1, "upper_mark_eV": -1.5}, "Au 5d": {"electrons_per_atom": 9.8, "centre_eV": -4.65, "lower_mark_eV": -6.6, "upper_mark_eV": -2.8}, "Zn 3d": {"electrons_per_atom": 10.0, "centre_eV": -7.54, "lower_mark_eV": -7.8, "upper_mark_eV": -6.4}}, "states_at_the_fermi_level_per_eV_per_atom": 0.28, "mean_states_per_eV_per_atom_in_ranges_from_the_fermi_level": {"−1.5 to 0 eV": 0.35, "−0.3 to 0 eV": 0.29, "0 to 0.3 eV": 0.28, "0 to 1.5 eV": 0.26}, "shares_at_the_fermi_level_percent": {"Au 5d": 12, "Pd 4d": 12, "Zn 3d": 1, "the rest": 75}, "states_at_the_fermi_level_per_eV_per_atom_of_its_element": {"Pd 4d": 0.2, "Au 5d": 0.07, "Zn 3d": 0.007}}, "structure": {"cell": {"a": 14.513, "b": 4.096, "c": 6.636, "beta": 90.95}, "sites": [["Pd", "4i", 0.1521, 0, 0.2877], ["Au", "4i", 0.0644, 0, 0.8466], ["Au", "4i", 0.3153, 0, 0.013], ["Au", "4i", 0.3821, 0, 0.428], ["Zn", "4i", 0.2299, 0, 0.6581], ["Zn", "4i", 0.4592, 0, 0.7838]], "relaxed_in": "r²SCAN", "starting_structure": "a calculated one from the Alexandria database"}, "ground_state": {"method": "r²SCAN", "program": "our DFT code", "energy_above_hull_meV_per_atom": 60, "magnetic_order": "none"}, "notes_on_the_results": {"notes": ["Within 1.5 eV of the Fermi level the density of states, per eV and atom and averaged over about 0.1 eV, is highest (0.53) at the lower end of that range. Within 1.5 eV of the Fermi level it is lowest (0.20) at +0.80 eV.", "The rest of the states lies in shells that aren't named, such as most elements' outer s, or in no orbital, as between the atoms. At the Fermi level it is so large that the named shells are a poor description. Most metals' empty p shells aren't projected on, so their neighbours' counts and shares take in part of that weight."]}, "run_times": {"this_property": ["Our DFT code, r²SCAN single point with density of states (12 atoms, 486 k-points, 2,890-point k-mesh for the density of states): 2.3 min on 16 vCPUs (Intel Xeon)."]}}